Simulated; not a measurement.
{"formula": "GaN", "space_group": "P6_3mc", "property": "surface energy and band edges", "of": {"face": "(2 1 -3 0)", "termination": "GaN, with GaN at 0.35 Å beneath it as cut"}, "method": {"name": "r²SCAN on a slab, with HSE06 for the band edges that are marked so", "program": "dft", "known_error": "In our tests on ten faces, ionisation energies were on average 0.4 eV off in HSE06 and 0.8 in r²SCAN, and up to 1.1 and 1.7 too low (MgO), and seven faces' affinities 0.3 and 0.4 eV off on average, and up to 0.9 and 1.2; the surface energy is untested."}, "notes": ["The band edges are the crystal's own, and leave out the face's states in the gap.", "The cut breaks 13.7 Ga–N (1.95 Å) bonds per nm², for the two new faces together.", "The slab is bare and stoichiometric. A learned potential (PET-OMat) chose its cut and starting positions, from which r²SCAN relaxed it, with its middle held. A reconstruction may have been missed.", "The remaining notes are on the crystal's structure and ground state.", "The gap in r²SCAN is typically 20 to 30% too narrow, by our tests."], "values": {"surface_energy_J_per_m2": 1.97, "ionisation_energy_eV": 6.02, "electron_affinity_eV": 3.67, "ionisation_energy_hse06_eV": 6.45, "electron_affinity_hse06_eV": 3.25, "gap_at_face_eV": 2.22, "empty_surface_states_below_conduction_bottom_eV": 0.13, "tensile_surface_stress_averaged_over_directions_N_per_m": -0.9, "outer_atoms_move_out_from_slab_middle_A": {"Ga": -0.23, "N": 0.01}}, "measured": ["The measured electron affinity is 3.3 eV, on the clean (0001) face, by ultraviolet photoemission (Wu and Kahn, Applied Surface Science, 2000).", "The measured electron affinity is 4.06 eV, on the (10-10) face, by scanning tunnelling spectroscopy (quoted by Auzelle et al., arXiv:1908.03376, 2019).", "A measured value depends on the face, and on how clean and flat the surface was.", "Measured on GaN (P63mc): electron affinity 4.1 eV (n-type).", "Measured on GaN (wurtzite, P63mc): electron affinity 4.1 eV (298 K).", "Measured on GaN (P63mc): ionisation energy 7.5 eV (p-type; sum of electron affinity and band gap)."], "structure": {"cell": {"a": 3.183, "c": 5.183}, "sites": [["Ga", "2b", "1/3", "2/3", 0], ["N", "2b", "1/3", "2/3", 0.3769]], "relaxed_in": "r²SCAN", "starting_structure": "a calculated one from the Materials Project", "slab": {"atoms": 60, "thickness_A": 15.6, "surface_cell": {"a": 5.18, "b": 8.42, "gamma": 90.0}}}, "ground_state": {"method": "r²SCAN", "program": "dft", "energy_above_hull_meV_per_atom": 0, "magnetic_order": "none"}, "run_times": {"this_property": ["The learned potential PET-OMat, first guess at the structure, which DFT may not use (4 atoms): 8 s on 4 vCPUs (Intel Xeon).", "The learned potential PET-OMat, screening and relaxations of candidate slabs, 3 runs (at most 128 atoms): from 27 s (1 face) to 2.5 min (12 faces) on 16 vCPUs, summing to 3.7 min.", "r²SCAN relaxation in a fixed cell, 6 runs (cell with vacuum): from 18 s (24 atoms, 24 k-points, 3 steps) to 1.9 min (60 atoms, 8 k-points, 4 steps) on 16 vCPUs (AMD EPYC), summing to 4.6 min.", "r²SCAN single point, 10 runs: from 3 s (4 atoms, 252 k-points) to 2.0 min (44 atoms, 16 k-points, cell with vacuum) on 4 vCPUs (AMD EPYC), summing to 5.2 min.", "r²SCAN single point, 2 runs (12 k-points, cell with vacuum): 26 s (40 atoms) and 45 s (60 atoms) on 16 vCPUs.", "r²SCAN single point with band energies, 3 runs (cell with vacuum): from 49 s (32 atoms, 28 k-points, bands at 37 k-points) to 4.1 min (60 atoms, 12 k-points, bands at 22 k-points) on 16 vCPUs, summing to 5.9 min.", "r²SCAN single point with band energies, 2 runs (4 atoms, bands at 1 k-point): 2 s (196 k-points) and 4 s (245 k-points) on 4 vCPUs (AMD EPYC).", "HSE06 single point, 4 runs: from 5 s (4 atoms, 245 k-points) to 3.5 min (40 atoms, 6 k-points, cell with vacuum) on 16 vCPUs, summing to 5.8 min.", "Together these used 6.0 vCPU-hours.", "These runs were for 3 cuts of its faces together."]}}